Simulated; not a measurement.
{"formula": "KLaSiS4", "space_group": "P2_1", "property": "refractive index and optical absorption", "method": {"name": "r²SCAN+rVV10 by independent particles, moved to HSE06's gap, without excitons, local fields, phonons or spin–orbit coupling", "program": "dft", "known_error": "In our tests on 54 crystals with direct gaps over 1.2 eV, it missed the refractive index measured below the gap by 3% on average, while Abbe numbers were about a quarter too high, and absorption near the edge was often only half the measured."}, "notes": ["r²SCAN+rVV10 misplaces the f levels of La, so the transitions from or to them are unreliable.", "The onsets share the error of HSE06's gap. In our tests on 150 semiconductors to which it gave 1 to 4 eV, HSE06 missed the measured gap by 0.3 eV on average, and was up to about 1 eV too narrow in ionic ones.", "Coordinates of k are in the reciprocal axes of the conventional cell.", "The remaining notes are on the crystal's structure and ground state.", "The gap in r²SCAN+rVV10 is typically 20 to 30% too narrow, by our tests."], "values": {"refractive_index_at_long_wavelengths": 2.17, "electronic_permittivity": 4.71, "refractive_index_at_589_nm": 2.25, "refractive_index_at_589_nm_by_polarisation": {"nearly perpendicular to the ab plane": 2.21, "along b": 2.25, "at 6° from a": 2.3}, "birefringence_at_long_wavelengths": 0.072, "birefringence_at_589_nm": 0.087, "abbe_number": 19, "onset_of_direct_absorption_at_1_per_μm_eV": 3.77, "onset_above_band_gap_eV": 0.15, "onset_of_direct_absorption_at_10_per_μm_eV": 4.4, "direct_absorption_at_589_nm_per_μm": 0, "efficiency_of_an_ideal_solar_cell_0.5_μm_thick_by_direct_absorption_percent": 0.3}, "structure": {"cell": {"a": 6.567, "b": 6.609, "c": 8.597, "beta": 107.56}, "sites": [["K", "2a", 0.2222, 0, 0.4324], ["La", "2a", 0.2679, 0.0113, 0.9477], ["Si", "2a", 0.2886, 0.4918, 0.1903], ["S", "2a", 0.0935, 0.4913, 0.3436], ["S", "2a", 0.108, 0.4686, 0.9383], ["S", "2a", 0.4869, 0.7519, 0.2264], ["S", "2a", 0.4892, 0.7495, 0.7643]], "relaxed_in": "r²SCAN+rVV10", "starting_structure": "a calculated one from the Materials Project"}, "ground_state": {"method": "r²SCAN+rVV10", "program": "dft", "energy_above_hull_meV_per_atom": 0, "magnetic_order": "none"}, "notes_on_the_results": {"notes": ["Every transition is moved up by 0.58 eV, which makes the least direct gap 3.70 eV, as in HSE06. The band gap in HSE06 is 3.62 eV, and without phonons nothing is absorbed between the two.", "The transition across r²SCAN+rVV10's least direct gap, at a point near k = (0.42, 0, −0.08), is weak: its Kane energy 2|p|²/m is 0.26 eV, as a mean over polarisations. The first transition at that point whose mean Kane energy is 1 eV or more lies 1.36 eV higher.", "Some polarisation reaches 1 per μm at 3.70 eV, and at 4.17 eV all of them do, a spread of 0.47 eV. The first polarisation lies along b and the last nearly perpendicular to the bc plane, 90° apart.", "Up to 11 eV, the mean ε₂, smoothed, has a peak of 8.0 at 7.5 eV."]}, "run_times": {"this_property": ["HSE06 single point with band energies (14 atoms, 18 k-points, bands at 7 k-points): 41 s on 16 vCPUs (AMD EPYC).", "r²SCAN+rVV10 single point with independent-particle optics, 2 runs (14 atoms, 54 k-points): 56 s (1 k-point for the optics, 53 empty bands) and 13 min (89 empty bands) on 4 vCPUs (AMD EPYC).", "Together these used 66 vCPU-minutes."]}}